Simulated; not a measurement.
{"formula": "Li3SbS3", "space_group": "Pna2_1", "property": "refractive index and optical absorption", "method": {"name": "r²SCAN by independent particles, moved to HSE06's gap, without excitons, local fields, phonons or spin–orbit coupling", "program": "dft", "known_error": "In our tests on 54 crystals with direct gaps over 1.2 eV, it missed the refractive index measured below the gap by 3% on average, while Abbe numbers were about a quarter too high, and absorption near the edge was often only half the measured."}, "notes": ["Local fields, which are strong in a molecule or a molecular ion, would lower the index most along its bonds, and can halve the birefringence. If p, d or f levels of Sb form a band edge, spin–orbit coupling mixes them, which can brighten a weak or forbidden transition, though not one that parity forbids, and can shrink the spread between polarisations.", "The onsets share the error of HSE06's gap. In our tests on 150 semiconductors to which it gave 1 to 4 eV, HSE06 missed the measured gap by 0.3 eV on average, and was up to about 1 eV too narrow in ionic ones.", "Coordinates of k are in the reciprocal axes of the conventional cell.", "The remaining notes are on the crystal's structure and ground state.", "The gap in r²SCAN is typically 20 to 30% too narrow, by our tests."], "caution": "The crystal's structure or ground state is in some doubt; see the notes after the results.", "structure": {"cell": {"a": 8.005, "b": 6.796, "c": 10.128}, "sites": [["Li", "4a", 0.06, 0.0436, 0], ["Li", "4a", 0.0888, 0.3458, 0.4585], ["Li", "4a", 0.2431, 0.3747, 0.1588], ["Sb", "4a", 0.2368, 0.3948, 0.7751], ["S", "4a", 0.0368, 0.1384, 0.2663], ["S", "4a", 0.1607, 0.696, 0.4583], ["S", "4a", 0.178, 0.7041, 0.0818]], "relaxed_in": "r²SCAN", "starting_structure": "a calculated one from the Materials Project"}, "values": {"refractive_index_at_long_wavelengths": 2.32, "electronic_permittivity": 5.38, "refractive_index_at_589_nm": 2.47, "refractive_index_at_589_nm_by_polarisation": {"along a": 2.33, "along b": 2.49, "along c": 2.57}, "birefringence_at_long_wavelengths": 0.195, "birefringence_at_589_nm": 0.238, "abbe_number": 11, "onset_of_direct_absorption_at_1_per_μm_eV": 3.28, "onset_above_band_gap_eV": 0.15, "onset_of_direct_absorption_at_10_per_μm_eV": 3.43, "direct_absorption_at_589_nm_per_μm": 0, "efficiency_of_an_ideal_solar_cell_0.5_μm_thick_by_direct_absorption_percent": 2.3}, "ground_state": {"method": "r²SCAN", "program": "dft", "energy_above_hull_meV_per_atom": 0, "magnetic_order": "none"}, "notes_on_the_results": {"notes": ["Every transition is moved up by 0.45 eV, which makes the least direct gap 3.25 eV, as in HSE06. The band gap in HSE06 is 3.14 eV, and without phonons nothing is absorbed between the two.", "The transition across r²SCAN's least direct gap, at a point near k = (0, 0.19, 0.25), is weak: its Kane energy 2|p|²/m is 0.39 eV, as a mean over polarisations (1.2 along a, 0.00 along b and 0.00 along c). The first transition at that point whose mean Kane energy is 1 eV or more lies 0.98 eV higher.", "Some polarisation reaches 1 per μm at 3.25 eV, and at 3.33 eV all of them do, a spread of 0.08 eV. By axis, it is first reached at 3.25 eV along a, 3.33 eV along b and 3.33 eV along c.", "Up to 10 eV, the mean ε₂, smoothed, has peaks of 6.1 at 4.9 eV and 7.3 at 7.8 eV.", "Sunlight (AM1.5G) offers 1.2 mA/cm² above the band gap of 3.14 eV, of which a film 500 nm thick on a mirror, with no reflection at its front, absorbs 0.9 by direct transitions. With only the radiative loss of a perfect absorber with that gap, a film's efficiency would be 2.3%.", "The remaining notes are on the crystal's structure and ground state.", "Learned potentials relaxed some other structures of this formula and put them higher, and DFT didn't calculate them, so one may still be lower."]}, "run_times": {"this_property": ["HSE06 single point with band energies (28 atoms, 24 k-points, bands at 7 k-points): 44 s on 32 vCPUs (AMD EPYC).", "r²SCAN single point with independent-particle optics, 2 runs (28 atoms, 36 k-points): 49 s (1 k-point for the optics, 50 empty bands) and 14 min (106 empty bands) on 4 vCPUs (AMD EPYC).", "Together these used 85 vCPU-minutes."]}}